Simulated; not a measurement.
{"formula": "RbLiZrS3", "space_group": "P2_1/m", "property": "refractive index and optical absorption", "method": {"name": "r²SCAN by independent particles, moved to HSE06's gap, without excitons, local fields, phonons or spin–orbit coupling", "program": "dft", "known_error": "In our tests on 54 crystals with direct gaps over 1.2 eV, it missed the refractive index measured below the gap by 3% on average, while Abbe numbers were about a quarter too high, and absorption near the edge was often only half the measured."}, "notes": ["The onsets share the error of HSE06's gap. In our tests on 150 semiconductors to which it gave 1 to 4 eV, HSE06 missed the measured gap by 0.3 eV on average, and was up to about 1 eV too narrow in ionic ones.", "The remaining notes are on the crystal's structure and ground state.", "The gap in r²SCAN is typically 20 to 30% too narrow, by our tests."], "structure": {"cell": {"a": 8.78, "b": 3.849, "c": 9.28, "beta": 110.45}, "sites": [["Rb", "2e", 0.2185, 0.25, 0.2573], ["Li", "2e", 0.076, 0.25, 0.6009], ["Zr", "2e", 0.6778, 0.25, 0.1565], ["S", "2e", 0.1376, 0.25, 0.8705], ["S", "2e", 0.5289, 0.25, 0.8523], ["S", "2e", 0.7889, 0.25, 0.441]], "relaxed_in": "r²SCAN", "starting_structure": "a calculated one from the Alexandria database"}, "values": {"refractive_index_at_long_wavelengths": 2.28, "electronic_permittivity": 5.19, "refractive_index_at_589_nm": 2.46, "refractive_index_at_589_nm_by_polarisation": {"at 20° from a": 2.28, "at 40° from c": 2.5, "along b": 2.62}, "birefringence_at_long_wavelengths": 0.218, "birefringence_at_589_nm": 0.338, "abbe_number": null, "onset_of_direct_absorption_at_1_per_μm_eV": 2.63, "onset_above_band_gap_eV": 0.2, "onset_of_direct_absorption_at_10_per_μm_eV": 3.34, "direct_absorption_at_589_nm_per_μm": 0, "efficiency_of_an_ideal_solar_cell_0.5_μm_thick_by_direct_absorption_percent": 10.0}, "ground_state": {"method": "r²SCAN", "program": "dft", "energy_above_hull_meV_per_atom": 2, "magnetic_order": "none"}, "notes_on_the_results": {"notes": ["Every transition is moved up by 0.54 eV, which makes the least direct gap 2.45 eV, as in HSE06. That is also its band gap, to within 0.02 eV.", "The transition across r²SCAN's least direct gap, at Γ, is forbidden or nearly so: its Kane energy 2|p|²/m is under 0.01 eV. The first transition at that point whose mean Kane energy is 1 eV or more lies 0.89 eV higher.", "Some polarisation reaches 1 per μm at 2.54 eV, and at 2.76 eV all of them do, a spread of 0.22 eV. The first polarisation lies along b and the last at 25° from c, 90° apart.", "Up to 9 eV, the mean ε₂, smoothed by 0.1 eV, has peaks of 7.2 at 3.8 eV, 6.4 at 6.0 eV and 4.5 at 8.6 eV.", "The mean index rises by 0.2345 from 656 to 486 nm, for an Abbe number of 6.3, which doesn't count, since the crystal absorbs at or near those wavelengths.", "The mean indices, the absorption, its onsets and the efficiency are from n and k averaged over the three principal polarisations, whose permittivities are the eigenvalues of the complex tensor. The electronic permittivity is the mean of those eigenvalues in the static limit, and so needn't be the mean index squared.", "Sunlight (AM1.5G) offers 7.1 mA/cm² above the band gap of 2.43 eV, of which a film 500 nm thick on a mirror, with no reflection at its front, absorbs 5.1. With only the radiative loss of a perfect absorber with that gap, a film's efficiency would be 10.0%."]}, "run_times": {"this_property": ["HSE06 single point with band energies (12 atoms, 48 k-points, bands at 3 k-points): 21 s on 16 vCPUs (Intel Xeon).", "r²SCAN single point with independent-particle optics (12 atoms, 60 k-points, 30-point k-mesh for the optics, 107 bands, k·p interpolation between the k-points): 77 s on 4 vCPUs (Intel Xeon).", "r²SCAN single point with independent-particle optics (12 atoms, 60 k-points, 1 k-point for the optics, 32 empty bands): 24 s on 4 vCPUs (Intel Xeon).", "Together these used 12 vCPU-minutes."]}}